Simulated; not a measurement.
{"step": "CH2NCH2* → CH2NCH* + H*", "face": "tetragonal MoSi₂(110)", "about": "Part of a network of reactions for the thermal atomic layer deposition of MoSi2 on itself. The slab was cut from the crystal at rev-vdW-DF2's lattice (a = 3.215, c = 7.867 Å), and is 6.8 Å thick, with its lowest 50% of atoms held and Mo and Si outermost. In rev-vdW-DF2 its surface energy is 8% above that of the lowest face that was tried, (112), at chemical potentials midway between those of the film's equilibria with its two neighbouring solids. In rev-vdW-DF2's tests of this slab with Cl, CO and an adatom, a finer k-mesh than the energies' moved an energy of adsorption by up to 0.005 eV (0.2%), a wider cell (where the site was the same) by 0.007 eV (0.3%), and more held layers by 0.04 eV (2.1%), where the percentages are of those energies' mean size. The film is taken to be this form of the crystal, though it may grow in another, or be amorphous.", "method": "Plane-wave PAW DFT in our DFT code. rev-vdW-DF2 made the structures and vibrations, from starts that learned potentials proposed, and r²SCAN+rVV10, optB88-vdW and RPBE are single points on those structures. optB88-vdW is close kin to rev-vdW-DF2, so their agreement shows little, and RPBE has no dispersion, so it binds large fragments too weakly. A star marks what is adsorbed. Each fragment is alone in its cell on a clean face, where a film that grows is crowded and rough. Energies are electronic, with no zero-point energy unless they say so. The slab is Mo28Si56, with its lowest 42 atoms held, in a cell of 1.25 nm² by 22.5 Å, with a dipole correction. Its k-mesh is 2×2 shifted for structures and 3×3 for energies, which are extrapolated from a Gaussian smearing of 0.2 eV. Each energy had a search for lower electronic states. rev-vdW-DF2's also tested for a magnet, and the other methods have spin only where it found one. Wavenumbers are with the slab held still, so by the reduced mass the stretch of a bond to one of its atoms is too low, by up to about half where that atom is much the lighter. Reactants and products are each at their lowest found, and apart, from runs that aren't among those timed here. Atoms count as bonded within 1.22 times the sum of their covalent radii plus 0.1 Å, and hollows of different stacking aren't told apart.", "search": "The learned potential PET-MAD began 18 scans and 40 guesses with the bonds half made, and refined the lowest, which it also tried at 24 other places. Another learned potential climbed from 32 copies of the lowest tops. DFT tried 1 of the lowest paths, and a lower one may exist. Moves between sites and conformers are taken to be faster than the step. One calculator jumped between all these structures, which is the likely cause of any warning on its trajectory's energy.", "known_errors": ["Against 15 barriers of small molecules on Ru, Rh, Ir and NiAl, derived from measurements (three are those of functionals that match molecular beams, one of them RPBE), the mean absolute error was 0.41 eV (46% of the mean size) in rev-vdW-DF2, 0.50 (55%) in r²SCAN+rVV10, 0.35 (39%) in optB88-vdW and 0.16 (18%) in RPBE. On average rev-vdW-DF2 put the 7 from the gas 0.56 eV (77%) too low, the 5 splittings on the surface 0.29 eV (31%) too low and the 3 recombinations 0.28 eV (22%) too high. In rev-vdW-DF2, 29 differences between them of over 0.2 eV (0.87 on average) were 58% off, and 86% had the right sign. So rev-vdW-DF2 missed our pass mark (0.2 eV and 25%, with differences under 50% off and 85% right in sign). RPBE met it. Trends between faces are barely tested. No measured case had a halogen, a precursor or a large ligand, or was on Mo or a silicide.", "A random 162 steps were searched again on PET-MAD alone, about three times as hard and from another seed. In rev-vdW-DF2 its top was over 0.1 eV lower (about 14% of a typical barrier) in 24, and that much higher in 11. Only 10 of the lower ones were converged saddles that lead to the products, and those were at most 0.5 eV lower.", "As a test of the program alone, VASP made r²SCAN+rVV10 single points on the same structures for 1099 steps of smaller fragments without spin. Its barriers differed from our DFT code's by a mean 0.004 eV (0.6% of their mean size), and by at most 0.03."], "outcome": "The top is a saddle that was converged on DFT's forces, with a negative curvature along its mode. DFT relaxations from its two sides gave the structures before and after it. Those could stop at 0.05 eV/Å, so either may be a shelf and no true minimum.", "top_above_the_reactants_eV": {"rev-vdW-DF2": 0.56, "r²SCAN+rVV10": 0.64, "optB88-vdW": 0.57, "RPBE": 0.59, "range": "0.08 eV, 14% of their mean size (0.08 eV without RPBE)"}, "reaction_energy_eV": {"rev-vdW-DF2": 0.15, "r²SCAN+rVV10": 0.22, "optB88-vdW": 0.13, "RPBE": 0.19, "range": "0.09 eV, 52% of their mean size (0.09 eV without RPBE)", "signs": "agree"}, "rates": {"about": "By transition-state theory, at kT/h over the highest in free energy of the top and the two sides, with no tunnelling, diffusion or count of equivalent paths. Where two fragments meet, a constant is per site, and is to be multiplied by both coverages. The adsorbate's atoms vibrate harmonically on a rigid slab, with imaginary modes and those under 50 cm⁻¹ raised to that, which understates the entropy of what is loosely bound.", "°C": [200, 300, 400], "forward": {"rev-vdW-DF2_zero_point_change_to_the_top_eV": -0.14, "rev-vdW-DF2_prefactor_over_the_top_at_300_°C_per_s": "1.0e+13", "log10_rate_constant_per_s": {"rev-vdW-DF2": [8.5, 9.3, 10.0], "r²SCAN+rVV10": [7.6, 8.6, 9.3], "optB88-vdW": [8.3, 9.2, 9.8], "RPBE": [8.1, 9.0, 9.7], "range": [0.9, 0.7, 0.7], "range_without_RPBE": [0.9, 0.7, 0.7]}}, "backward": {"rev-vdW-DF2_zero_point_change_to_the_top_eV": 0.01, "rev-vdW-DF2_prefactor_over_the_top_at_300_°C_per_s": "4.3e+12", "log10_rate_constant_per_s": {"rev-vdW-DF2": [8.2, 9.0, 9.5], "r²SCAN+rVV10": [8.0, 8.8, 9.4], "optB88-vdW": [7.8, 8.7, 9.3], "RPBE": [8.2, 9.0, 9.6], "range": [0.4, 0.3, 0.3], "range_without_RPBE": [0.4, 0.3, 0.2]}}}, "in_rev-vdW-DF2": {"apart": {"CH2NCH2*": "C to 1 Mo; N to 1 Mo and 1 Si; C to 1 Mo and 1 Si", "CH2NCH*": "C to 1 Mo and 1 Si; N to 1 Mo and 1 Si; C to 1 Mo", "H*": "H to 1 Mo"}, "along_the_path": {"before": {"eV_against_the_top_on_the_structures_mesh": -0.54, "parting_C5–H6_Å": 1.14, "bonded": "C to 1 Mo; N to 1 Mo and 1 Si; C to 1 Mo and 1 Si"}, "top": {"eV_against_the_top_on_the_structures_mesh": 0.0, "parting_C5–H6_Å": 1.73, "bonded": "C to 1 Mo; N to 1 Mo and 1 Si; C to 1 Mo and 1 Si; H to 1 Mo"}, "after": {"eV_against_the_top_on_the_structures_mesh": -0.29, "parting_C5–H6_Å": 2.62, "bonded": "C to 1 Mo; N to 1 Mo and 1 Si; C to 1 Mo and 1 Si; H to 1 Mo"}}, "at_the_top": {"bonds_to_the_slab_Å": {"C1–Mo(s)": [2.25], "N4–Si(s)": [1.81], "N4–Mo(s)": [2.33], "C5–Si(s)": [1.86], "C5–Mo(s)": [2.41], "H6–Mo(s)": [1.77]}, "own_bonds_Å": {"C1–H2": 1.09, "C1–H3": 1.09, "C1–N4": 1.42, "N4–C5": 1.46, "C5–H7": 1.1}, "bader_charge_e": -1.82, "bader_charges_e": {"C1": 0.14, "H2": 0.04, "H3": 0.04, "N4": -1.4, "C5": -0.51, "H6": -0.17, "H7": 0.06}, "work_function_eV": {"clean": 4.45, "with_it": 4.29}, "d_band_centre_of_the_bonded_atoms_when_clean_eV": -0.11, "largest_move_of_a_slab_atom_Å": 0.23, "wavenumbers_cm-1": "846i 184 250 343 379 424 448 535 595 637 855 876 916 1105 1162 1199 1409 1672 2983 3014 3068", "structure_Å": "C1 0.00 0.00 2.14; H2 -0.86 0.54 2.54; H3 0.82 -0.12 2.85; N4 -0.31 -1.20 1.45; C5 0.55 -2.37 1.48; H6 -0.52 -3.70 1.69; H7 0.97 -2.59 2.47; Mo(s) 0.52 0.41 -0.01; Si(s) -1.34 -1.58 0.00; Si(s) 1.61 -2.14 -0.04; Mo(s) -0.30 -4.03 -0.04"}}, "run_times": ["a search for a fragment's poses with the learned potential PET-MAD (91 atoms): 636 s on 16 vCPUs (Intel Xeon).", "a search for a step's saddles with the learned potential PET-MAD (91 atoms): 646 s on 16 vCPUs (Intel Xeon).", "rev-vdW-DF2 search for a saddle and its ends in our DFT code, with the learned potential PET-MAD choosing the steps (91 atoms): 553 s on 16 vCPUs (Intel Xeon).", "rev-vdW-DF2 relaxation of a slab in our DFT code (84 atoms): 23 s on 16 vCPUs (AMD EPYC).", "rev-vdW-DF2 single point on a slab in our DFT code, with a search for lower electronic states, 3 runs (84 to 91 atoms): 35 to 324 s each on 16 vCPUs (AMD EPYC, Intel Xeon).", "r²SCAN+rVV10 single point on a slab in our DFT code, with a search for lower electronic states, 2 runs (84 to 91 atoms): 161 to 251 s each on 16 vCPUs (AMD EPYC, Intel Xeon).", "optB88-vdW single point on a slab in our DFT code, with a search for lower electronic states, 2 runs (84 to 91 atoms): 55 to 63 s each on 16 vCPUs (AMD EPYC, Intel Xeon).", "RPBE single point on a slab in our DFT code, with a search for lower electronic states, 2 runs (84 to 91 atoms): 51 to 101 s each on 16 vCPUs (Intel Xeon).", "searches for saddles and their ends with a learned potential, and not DFT (91 atoms): 16 s on one shared H100.", "rev-vdW-DF2 force constants of an adsorbate by finite differences in our DFT code, 2 runs (91 atoms): 195 to 469 s each on 16 vCPUs (AMD EPYC, Intel Xeon)."]}